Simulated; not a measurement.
{"formula": "Sr2NpVO6", "space_group": "P2_1/c", "property": "relaxed structure and formation energy", "method": {"name": "r²SCAN+U (U = 1 eV on Np and 1 eV on V)", "program": "dft", "known_error": "On 18 oxides and halides of Np and Pu in our tests, each left out of the fit of its elements' energies, it missed measured formation enthalpies by 0.04 eV per atom on average, but, partly against estimated enthalpies, it put some halides 0.05 to 0.27 too low."}, "notes": ["A learned potential took the relaxation's first steps, and DFT finished it. No distortion of lower symmetry was looked for, except any that an order of spins or orbitals brings, so the crystal may be unstable against one.", "The values with spin–orbit coupling rest on a further run, with no atom moved and the spins started along c. All the others leave it out.", "The hull is built from a list of measured and predicted phases of these elements, in the same method. Most of those were relaxed by a learned potential and then loosely by DFT, which in a few left the potential's cell as it was.", "The energies of the metals with a U, and of O₂, F₂ and Cl₂, each have a shift that is fitted to measured formation enthalpies.", "A label such as O1 counts that element's sites, in the structure's order.", "The formation energy is relative to fcc Sr (ferromagnetic in r²SCAN, unlike the real metal; the moments lower that metal by about 8 meV per Sr atom), Np's fitted energy, V's fitted energy and O₂'s fitted energy.", "Our list of phases has no other structure of this formula, so none was compared.", "The moments on neptunium are the spins alone, without the orbital moment, which opposes the spin and is usually as large or larger. The real moments on neptunium, and their order, may be quite different, or they may vanish.", "Neptunium has no stable isotope, so this crystal is radioactive.", "The formation energy isn't corrected for spin–orbit coupling.", "In our tests on oxides, the gap in r²SCAN with a U missed measured ones by 0.5 eV on average, and was about as often too wide as too narrow.", "r²SCAN+U can choose the wrong magnetic order, or give one to a crystal that really has none."], "caution": "Some of these results are doubtful; see the notes after them.", "structure": {"cell": {"a": 5.793, "b": 5.788, "c": 9.967, "beta": 125.39}, "sites": [["Sr", "4e", 0.2584, 0.0282, 0.7521], ["Np", "2a", 0, 0, 0], ["V", "2d", 0.5, 0, 0.5], ["O", "4e", 0.1881, 0.0174, 0.2593], ["O", "4e", 0.2546, 0.7173, 0.0371], ["O", "4e", 0.3345, 0.2289, 0.0382]], "relaxed_in": "r²SCAN+U (U = 1 eV on Np and 1 eV on V)", "before_relaxation": {"source": "a calculated one from the Alexandria database", "space_group": "P2_1/c", "cell": {"a": 5.811, "b": 5.878, "c": 10.048, "beta": 125.29}, "sites": [["Sr", "4e", 0.2559, 0.0326, 0.7496], ["Np", "2a", 0, 0, 0], ["V", "2d", 0.5, 0, 0.5], ["O", "4e", 0.1872, 0.0156, 0.257], ["O", "4e", 0.2582, 0.7074, 0.0364], ["O", "4e", 0.3213, 0.2137, 0.0369]]}}, "values": {"formation_energy_eV_per_atom": -3.141, "energy_above_hull_meV_per_atom": 66, "band_gap_eV": 0.93, "gap_is_direct": false, "least_direct_gap_eV": 1.01, "density_g_per_cm3": 6.82, "volume_Å3_per_atom": 13.62, "magnetic_order": "ferromagnetic", "kind_of_order_is_decided_in_this_method": true, "net_moment_μB_per_formula_unit": 4.0, "band_gap_with_spin_orbit_eV": 0.88, "dimensions_of_bonding": 3, "is_polar": false, "nearest_neighbours_Å": {"V–O": 1.99, "Np–O": 2.09, "Sr–O": 2.54}, "neighbours": {"Sr": "11 O at 2.54 to 3.37 Å [1 more O at 3.41 Å]", "Np": "6 O (2 at 2.09, 2 at 2.15 and 2 at 2.19 Å) [NpO₆ octahedron]", "V": "6 O (2 at 1.99, 2 at 2.00 and 2 at 2.09 Å) [VO₆ octahedron]", "O1": "1 V at 2.00 Å, 1 Np at 2.15 Å and 4 Sr (2 at 2.54 to 2.67 and 2 at 3.19 to 3.28 Å)", "O2": "1 V at 2.09 Å, 1 Np at 2.09 Å and 3 Sr (1 at 2.56, 1 at 2.77 and 1 at 2.90 Å)", "O3": "1 V at 1.99 Å, 1 Np at 2.19 Å and 3 Sr (1 at 2.54, 1 at 2.79 and 1 at 2.87 Å)"}, "shortest_distances_of_other_pairs_Å": {"Sr–V": 3.39, "Sr–Np": 3.41}, "lowest_mixture_of_other_formulas": [{"formula": "Sr16V12O39", "space_group": "P1", "share_of_atoms": 0.479, "formation_energy_eV_per_atom": -2.97, "structure_is_from": "the Materials Project"}, {"formula": "Sr2NpO4", "space_group": "Pbam", "share_of_atoms": 0.225, "formation_energy_eV_per_atom": -3.36, "structure_is_from": "OQMD"}, {"formula": "NpO2", "space_group": "Fm-3m", "share_of_atoms": 0.204, "formation_energy_eV_per_atom": -3.662, "structure_is_from": "the Materials Project"}, {"formula": "Sr3V2O8", "space_group": "R-3m", "share_of_atoms": 0.093, "formation_energy_eV_per_atom": -3.057, "structure_is_from": "the Materials Project"}], "energy_above_that_mixture_meV_per_atom": 66}, "notes_on_the_results": {"notes": ["Through its 11 O, Sr shares faces with 5 Sr, 3 Np and 3 V, edges with 1 Sr, 1 Np and 1 V, and corners with 10 Sr. Through its 6 O, Np shares faces with 6 Sr, edges with 2 Sr, and corners with 6 V. Through its 6 O, V shares faces with 6 Sr, edges with 2 Sr, and corners with 6 Np.", "Occupations of the f and d shells' natural orbitals, out of 1 for each spin, with U = 1 eV on Np and 1 eV on V: Np, majority 1.00, 0.99, 0.34, 0.26, 0.19, 0.14, 0.12 and minority 0.19, 0.16, 0.15, 0.08 × 2, 0.06, 0.00; V, majority 0.95, 0.94, 0.29, 0.22, 0.17 and minority 0.24, 0.20, 0.11, 0.08 × 2. These 5f orbitals are found without spin–orbit coupling, which would mix them, so the real states are combinations of them.", "The electrons with a U may settle in several states, and this is the lowest that a search found in this cell.", "The band gap is indirect, from the zone-boundary point k = (0.5, 0.5, −0.5) to the zone-boundary point k = (0, 0.5, 0.5). Both edges of the gap belong to the majority spin. The least direct gap within one spin lies at the zone-boundary point k = (0.5, 0, 0). Here k is in the reciprocal axes of the conventional cell."]}, "run_times": {"relaxation_and_ground_state": ["The learned potential PET-OMat, first guess at the structure, which DFT may not use (20 atoms): 11 s on 4 vCPUs (Intel Xeon).", "r²SCAN+U single point, 5 runs (20 atoms): from 20 s (72 k-points, light settings) to 88 s (36 k-points, spin-polarised) on 4 vCPUs, summing to 4.6 min.", "r²SCAN+U single point, 24 runs (spin-polarised): from 18 s (20 atoms, 64 k-points, light settings) to 6.5 min (40 atoms, 80 k-points) on 16 vCPUs, summing to 23 min.", "r²SCAN+U search for the lowest filling of the orbitals, 2 runs (20 atoms, 8 k-points, spin-polarised, light settings): 43 s to 2.2 min each on 4 vCPUs.", "r²SCAN+U relaxation, 3 runs (spin-polarised): from 59 s (20 atoms, 36 k-points, 6 steps) to 5.5 min (40 atoms, 80 k-points, 6 steps) on 16 vCPUs (AMD EPYC), summing to 8.7 min.", "r²SCAN+U single point with band energies, 4 runs (20 atoms, spin-polarised): from 44 s (160 k-points, bands at 39 k-points) to 2.2 min (160 k-points, bands at 162 k-points) on 16 vCPUs, summing to 6.0 min.", "r²SCAN+U+SOC single point with band energies (20 atoms, 48 k-points, bands at 17 k-points): 6.5 min on 16 vCPUs (Intel Xeon).", "Together these used 12 vCPU-hours."]}}